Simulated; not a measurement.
{"formula": "Sr3Pt7Ag2", "space_group": "R-3m", "property": "Bader charges", "method": {"name": "r²SCAN, with Bader's analysis of the density", "program": "our DFT code", "known_error": "In our tests on over 100 crystals, our DFT code's and VASP's mean charges of an element differed by 0.01 e in the median, and by about 0.3 e at most, in perchlorates, where our DFT code's match a calculation with all the electrons."}, "notes": ["Sites are numbered by element in the order of the structure's list, and are given only where an element's atoms differ by 0.05 e or more.", "A Bader charge is not an oxidation state: in a salt it's usually smaller, and in an alloy it also counts how the atoms share the space.", "Our own script averages the atoms' charges, and gives any maximum of the density on a bond between two like atoms of a non-metal or metalloid to those atoms.", "Electrons between the atoms, as in an electride, count as an atom's unless the density has a maximum there.", "The values leave out spin–orbit coupling."], "structure": {"cell": {"a": 5.51, "c": 27.013}, "sites": [["Sr", "3a", 0, 0, 0], ["Sr", "6c", 0, 0, 0.1408], ["Pt", "3b", 0, 0, 0.5], ["Pt", "18h", 0.1655, 0.8345, 0.2487], ["Ag", "6c", 0, 0, 0.3332]], "relaxed_in": "r²SCAN", "starting_structure": "a calculated one from the Alexandria database"}, "values": {"mean_charges_e": {"Sr": 1.42, "Pt": -0.61, "Ag": 0.0}, "charges_of_unlike_sites_e": {"Sr1": 1.47, "Sr2": 1.39}, "mean_basin_volumes_Å3": {"Sr": 17.1, "Pt": 21.5, "Ag": 17.6}}, "ground_state": {"method": "r²SCAN", "program": "our DFT code", "energy_above_hull_meV_per_atom": 13, "magnetic_order": "none"}, "run_times": {"this_property": ["Our DFT code, r²SCAN single point with Bader charges (12 atoms, 392 k-points): 31 s on 4 vCPUs (AMD EPYC)."]}}